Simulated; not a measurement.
{"formula": "C5H9N2O8Tm", "space_group": "C222_1", "property": "effective masses", "method": {"name": "r²SCAN+rVV10 without spin–orbit coupling or phonons, as the bare bands' conductivity masses, averaged over each edge's carriers at 300 K", "program": "Our DFT code and BoltzTraP2 26.3.1"}, "notes": ["A carrier's mass is the harmonic mean over directions.", "The distance to the next band is the least at one k-point, among the states within 0.1 eV of the edge.", "Real 4f levels, which are left out, can lie within the gap, and then take the place of a band edge.", "Coordinates of k are in the reciprocal axes of the conventional cell.", "The remaining notes are on the crystal's structure and ground state.", "Tm is calculated as trivalent, with its 4f electrons held in the core, so their moment and levels are left out. Its PAW file is pslibrary's, regenerated with an added f projector that was set by agreement with VASP.", "Tm's empty 4f level may really lie below the conduction band, and narrow the gap.", "The gap in r²SCAN+rVV10 is usually too narrow, unless a real 4f level lies inside it."], "caution": "Some of these results are doubtful; see the notes after them.", "structure": {"cell": {"a": 6.564, "b": 18.171, "c": 8.292}, "sites": [["N", "8c", 0.1417, 0.0603, 0.3337], ["H", "4a", 0.2525, 0, 0], ["H", "4b", 0, 0.1536, 0.25], ["H", "4b", 0, 0.8111, 0.25], ["H", "8c", 0.1605, 0.0046, 0.3275], ["H", "8c", 0.207, 0.2088, 0.0573], ["H", "8c", 0.2395, 0.0915, 0.4005], ["Tm", "4b", 0, 0.3568, 0.25], ["C", "4a", 0.4206, 0, 0], ["C", "4b", 0, 0.0937, 0.25], ["C", "4b", 0, 0.8717, 0.25], ["C", "8c", 0.2335, 0.2555, 0.9746], ["O", "8c", 0.0121, 0.4491, 0.0715], ["O", "8c", 0.1669, 0.0961, 0.7725], ["O", "8c", 0.173, 0.3178, 0.0186], ["O", "8c", 0.1771, 0.257, 0.3436]], "relaxed_in": "r²SCAN+rVV10", "starting_structure": "a measured one from the Crystallography Open Database"}, "values": {"electron_mass_mₑ": 5.8, "electron_masses_by_direction_mₑ": {"along c": 2.8, "along a": 8.0, "along b": 36}, "electron_density_of_states_mass_mₑ": 7.8, "effective_density_of_conduction_states_at_300_K_per_cm3": 5.5e+20, "conduction_bottom_at": "near k = (0.42, 1, 0)", "distance_to_the_next_conduction_band_eV": 0.01, "hole_mass_mₑ": 5.5, "hole_masses_by_direction_mₑ": {"along c": 2.3, "along b": 14, "along a": 25}, "hole_density_of_states_mass_mₑ": 6.5, "effective_density_of_valence_states_at_300_K_per_cm3": 4.2e+20, "valence_top_at": "Γ", "distance_to_the_next_valence_band_eV": 0.02}, "ground_state": {"method": "r²SCAN+rVV10", "program": "our DFT code", "energy_above_hull_meV_per_atom": 122, "magnetic_order_without_4f_moments": "none"}, "notes_on_the_results": {"notes": ["HSE06 puts the conduction bottom at zone-boundary point k = (0.5, 0.5, 0), so the electrons' masses may differ from these."], "on_the_method": {"known_error": "We have no test on bands as narrow as its electrons' and holes', whose masses depend strongly on the functional, and whose real carriers often hop as small polarons."}}, "run_times": {"this_property": ["Our DFT code, r²SCAN+rVV10 single point with band energies, 6 runs (50 atoms, 24 k-points): from 13 s (bands at 1 k-point) to 76 s (bands at 320 k-points) on 16 vCPUs (AMD EPYC), summing to 4.2 min.", "BoltzTraP2, band interpolation and Boltzmann transport (50 atoms, 15 bands, 189 irreducible k-points): 5 s on 4 vCPUs (Intel Xeon).", "Together these used 67 vCPU-minutes."]}}